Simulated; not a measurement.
{"material": "amorphous Y₀.₇Ga₀.₃O₁.₅ on InAs", "family": "amorphous insulators on silicon, germanium and other cubic channels", "design": {"channel": "InAs", "host": "Y", "guest": "Ga", "share": 0.3, "nitrogen": 0}, "what": "one periodic stack of amorphous Y₀.₇Ga₀.₃O₁.₅ and InAs(001), with two interfaces", "formula": "Ga18In48Y42As40O102", "method": "A stack is periodic, with two abrupt interfaces on InAs(001), and has no native oxide, interlayer, hydrogen or fixed charge. Both of the channel's faces end in In. The insulator has just enough extra anions to take the electrons of the faces' cut bonds. The insulator was melted and quenched between the faces by the learned potential PET-MAD, with every mass set to 25 u, under restraints that keep the channel whole, its back bonds free of anions, the anions apart and the film unpolarised. Then r²SCAN relaxed it for up to about eight steps at one k-point, with the channel's inner planes held, and lined up the two sides by the potentials at their atoms. The insulator's edges are medians over 6 cells of the glass alone, which PET-MAD quenched and r²SCAN relaxed. They are from PBE0 with 1/ε∞ of exact exchange, in one snapshot of PET-MAD's zero-point and 300 K vibrations. The channel's edges are HSE06's at r²SCAN's lattice, with the valence edge raised as spin–orbit coupling raises r²SCAN's. The code is our DFT code, but for the channel's lattice and spin–orbit shift and the glass's ε∞, which are VASP's.", "check_against_measurements": {"summary": "This method failed its check, against internal photoemission from one group on 12 channels and photoemission from seven groups on silicon. Between channels, a change in the insulator's conduction edge over the channel's valence edge was 0.68 eV off (root mean square), where 0.5 was allowed and predicting no change gives 0.70. A change of insulator was 0.69 eV off for electrons, against 0.64, and 0.87 for holes, against 0.92. Without silica, both were about twice as far off as predicting no change. Against internal photoemission, the conduction edges of insulators other than silica lay 0.5 eV too low on silicon, on average, and 0.5 eV too high on germanium. Barriers for holes were 0.7 eV too high on average, and Al₂O₃'s and HfO₂'s on silicon 0.9 to 2.3 eV too high. Nine of the alloy channels weren't compared, SiGe among them. The channel's gap, which the barrier for electrons subtracts, is unchecked, as are the density, the permittivity and the bonds.", "properties": {}}, "caveats": ["The potential feels no long-range field, and it sets where the ions near the interface end up, and so the interface's dipole. Melting eight pairs again in r²SCAN moved their mean barriers by up to 0.7 eV, and the standard errors leave that out.", "A stack has a gap if r²SCAN gives it over 0.3 eV at its one k-point. The others are averaged in, and the mean is unsound if they are the majority.", "By our own rule, a cell is partly crystallised if its cations' strongest Bragg peak is over half a perfect crystal's. Glassy ones have 0.15 to 0.4 of it, and some lie between.", "The hybrid's gaps of these glasses can miss those of real films by about 2 eV either way. Silica's is 9.9 eV against a measured 8.9 (Afanas'ev and Stesmans, 2000)."], "this_stack": {"electron_barrier_ev": 2.756, "hole_barrier_ev": 2.539, "r2scan_gap_at_one_k_point_ev": 1.187}, "mean_of_all_stacks": {"electron_barrier_ev": 2.841, "hole_barrier_ev": 2.455, "percent_with_a_gap": 100.0}, "partly_crystallised": false, "strongest_bragg_peak_of_the_cations": 0.238, "mean_atom_of_the_channel_faces": {"bonds_to_insulator_anions": 2.125, "bonds_to_insulator_cations": 0.188, "bonds_along_the_face": 0.0, "share_with_under_four_bonds": 0.0}, "largest_force_left_ev_angstrom": 0.058, "quench_ps": 13.8, "structure_from_learned_potential": {"lattice_angstrom": [[12.219, 0.0, 0.0], [0.0, 12.219, 0.0], [0.0, 0.0, 34.016]], "sites_fractional": [["In", 0.9938, 0.0148, 0.4413], ["In", 0.2781, 0.2888, 0.4482], ["In", 0.9984, 0.504, 0.4616], ["In", 0.262, 0.7696, 0.4572], ["In", 0.4792, 0.9987, 0.4515], ["In", 0.768, 0.2921, 0.449], ["In", 0.4881, 0.5014, 0.4542], ["In", 0.7654, 0.7674, 0.4434], ["As", 0.1253, 0.3911, 0.4086], ["As", 0.373, 0.1327, 0.405], ["As", 0.1368, 0.8826, 0.4071], ["As", 0.3698, 0.6311, 0.4083], ["As", 0.6213, 0.3893, 0.4054], ["As", 0.8692, 0.1464, 0.4027], ["As", 0.6217, 0.8869, 0.4067], ["As", 0.8839, 0.6227, 0.4046], ["In", 0.009, 0.2602, 0.3596], ["In", 0.2552, 0.0041, 0.359], ["In", 0.004, 0.753, 0.3612], ["In", 0.2522, 0.5054, 0.36], ["In", 0.5049, 0.2544, 0.3603], ["In", 0.7519, 0.0047, 0.3594], ["In", 0.5002, 0.7506, 0.3613], ["In", 0.7543, 0.5051, 0.3599], ["As", 0.125, 0.125, 0.3143], ["As", 0.375, 0.375, 0.3143], ["As", 0.125, 0.625, 0.3143], ["As", 0.375, 0.875, 0.3143], ["As", 0.625, 0.125, 0.3143], ["As", 0.875, 0.375, 0.3143], ["As", 0.625, 0.625, 0.3143], ["As", 0.875, 0.875, 0.3143], ["In", 0.0, 0.0, 0.2694], ["In", 0.25, 0.25, 0.2694], ["In", 0.0, 0.5, 0.2694], ["In", 0.25, 0.75, 0.2694], ["In", 0.5, 0.0, 0.2694], ["In", 0.75, 0.25, 0.2694], ["In", 0.5, 0.5, 0.2694], ["In", 0.75, 0.75, 0.2694], ["As", 0.125, 0.375, 0.2245], ["As", 0.375, 0.125, 0.2245], ["As", 0.125, 0.875, 0.2245], ["As", 0.375, 0.625, 0.2245], ["As", 0.625, 0.375, 0.2245], ["As", 0.875, 0.125, 0.2245], ["As", 0.625, 0.875, 0.2245], ["As", 0.875, 0.625, 0.2245], ["In", 0.0, 0.25, 0.1796], ["In", 0.25, 0.0, 0.1796], ["In", 0.0, 0.75, 0.1796], ["In", 0.25, 0.5, 0.1796], ["In", 0.5, 0.25, 0.1796], ["In", 0.75, 0.0, 0.1796], ["In", 0.5, 0.75, 0.1796], ["In", 0.75, 0.5, 0.1796], ["As", 0.125, 0.125, 0.1347], ["As", 0.375, 0.375, 0.1347], ["As", 0.125, 0.625, 0.1347], ["As", 0.375, 0.875, 0.1347], ["As", 0.625, 0.125, 0.1347], ["As", 0.875, 0.375, 0.1347], ["As", 0.625, 0.625, 0.1347], ["As", 0.875, 0.875, 0.1347], ["In", 0.0025, 0.0019, 0.0905], ["In", 0.2493, 0.2496, 0.0878], ["In", 0.0045, 0.5002, 0.0888], ["In", 0.2521, 0.7484, 0.0873], ["In", 0.4994, 0.9963, 0.0895], ["In", 0.7515, 0.2497, 0.0914], ["In", 0.4981, 0.5008, 0.0901], ["In", 0.7473, 0.7515, 0.0904], ["As", 0.128, 0.3763, 0.0389], ["As", 0.3732, 0.1182, 0.0423], ["As", 0.1295, 0.8865, 0.0441], ["As", 0.3799, 0.6169, 0.0401], ["As", 0.6231, 0.3703, 0.0478], ["As", 0.8803, 0.1314, 0.046], ["As", 0.6183, 0.8672, 0.044], ["As", 0.8772, 0.63, 0.0474], ["In", 0.9696, 0.2766, 0.9985], ["In", 0.2595, 0.9946, 0.993], ["In", 0.9757, 0.7805, 0.0061], ["In", 0.2663, 0.483, 0.991], ["In", 0.5302, 0.2192, 0.0051], ["In", 0.749, 0.002, 0.0069], ["In", 0.5246, 0.7219, 0.9945], ["In", 0.7487, 0.4993, 0.0066], ["O", 0.7384, 0.5228, 0.558], ["Y", 0.3237, 0.8781, 0.7939], ["O", 0.965, 0.0914, 0.7415], ["Y", 0.3847, 0.3814, 0.8184], ["O", 0.6699, 0.9111, 0.6398], ["Y", 0.7859, 0.7014, 0.8038], ["O", 0.0675, 0.554, 0.7658], ["O", 0.2626, 0.41, 0.7718], ["O", 0.9848, 0.1953, 0.6446], ["O", 0.622, 0.6643, 0.7705], ["O", 0.5185, 0.8081, 0.7014], ["O", 0.3215, 0.5632, 0.8293], ["O", 0.3292, 0.278, 0.6911], ["O", 0.0245, 0.3962, 0.5094], ["Y", 0.1062, 0.7727, 0.6584], ["O", 0.2558, 0.2451, 0.5072], ["Y", 0.5903, 0.0773, 0.6461], ["Ga", 0.9346, 0.3194, 0.6148], ["O", 0.469, 0.0279, 0.9097], ["O", 0.8658, 0.4005, 0.9806], ["Y", 0.8449, 0.2883, 0.8024], ["Ga", 0.3083, 0.6214, 0.632], ["O", 0.5147, 0.541, 0.7142], ["O", 0.1309, 0.0722, 0.5694], ["Y", 0.286, 0.9831, 0.5953], ["O", 0.879, 0.4521, 0.6385], ["Y", 0.409, 0.1182, 0.8578], ["Y", 0.4721, 0.3956, 0.677], ["Y", 0.0895, 0.2389, 0.5278], ["O", 0.7279, 0.9067, 0.7269], ["Y", 0.1548, 0.9616, 0.8863], ["O", 0.5416, 0.2525, 0.6431], ["O", 0.609, 0.7264, 0.5631], ["O", 0.5868, 0.0639, 0.8428], ["O", 0.8368, 0.4386, 0.4692], ["O", 0.6507, 0.6201, 0.8537], ["Y", 0.8561, 0.3717, 0.9154], ["Y", 0.5408, 0.8061, 0.615], ["Y", 0.7869, 0.1415, 0.5583], ["O", 0.7407, 0.1476, 0.6834], ["Ga", 0.5874, 0.9182, 0.8233], ["O", 0.8926, 0.1171, 0.8231], ["O", 0.0621, 0.3597, 0.7098], ["Y", 0.2649, 0.5389, 0.8913], ["Y", 0.6838, 0.6526, 0.9166], ["O", 0.5266, 0.2613, 0.8741], ["Ga", 0.6753, 0.217, 0.7246], ["O", 0.2697, 0.7246, 0.5167], ["O", 0.6452, 0.1125, 0.9805], ["O", 0.8828, 0.3915, 0.8529], ["O", 0.562, 0.3133, 0.7284], ["O", 0.0717, 0.4033, 0.6164], ["O", 0.1454, 0.8562, 0.599], ["O", 0.4322, 0.9526, 0.6365], ["O", 0.5038, 0.5827, 0.5071], ["O", 0.8138, 0.7323, 0.5025], ["O", 0.0918, 0.5491, 0.8791], ["Ga", 0.8534, 0.8847, 0.927], ["O", 0.1229, 0.8361, 0.7218], ["O", 0.747, 0.6824, 0.6331], ["O", 0.53, 0.4698, 0.8053], ["Y", 0.8274, 0.9801, 0.7748], ["O", 0.5343, 0.7578, 0.9347], ["Y", 0.8465, 0.3968, 0.5314], ["O", 0.6912, 0.1236, 0.7685], ["O", 0.182, 0.7551, 0.7993], ["Y", 0.4297, 0.2485, 0.5262], ["O", 0.9832, 0.9166, 0.8978], ["Y", 0.1322, 0.0159, 0.7231], ["Y", 0.1686, 0.228, 0.9171], ["Y", 0.3833, 0.1627, 0.7357], ["O", 0.9201, 0.6655, 0.8429], ["O", 0.3922, 0.7104, 0.7662], ["Y", 0.941, 0.5143, 0.7205], ["Ga", 0.0668, 0.8213, 0.7732], ["O", 0.5075, 0.929, 0.7774], ["O", 0.9423, 0.2605, 0.565], ["O", 0.7626, 0.2811, 0.5981], ["Ga", 0.0266, 0.9959, 0.538], ["O", 0.3167, 0.4841, 0.6553], ["Y", 0.7918, 0.8287, 0.6711], ["Y", 0.4177, 0.8643, 0.9055], ["O", 0.1951, 0.9976, 0.6607], ["O", 0.7736, 0.2247, 0.9002], ["O", 0.9091, 0.0124, 0.5723], ["Y", 0.1229, 0.7139, 0.5551], ["Y", 0.0696, 0.1337, 0.8047], ["Ga", 0.6226, 0.3259, 0.6065], ["O", 0.4453, 0.2031, 0.797], ["Y", 0.0262, 0.0215, 0.6224], ["O", 0.2054, 0.0633, 0.9393], ["O", 0.4923, 0.2601, 0.949], ["O", 0.1092, 0.965, 0.7911], ["O", 0.3072, 0.9896, 0.7413], ["Ga", 0.748, 0.5354, 0.6492], ["O", 0.9552, 0.8913, 0.6585], ["Y", 0.9013, 0.1049, 0.888], ["Y", 0.9046, 0.2118, 0.7008], ["O", 0.9967, 0.2438, 0.9371], ["Y", 0.1919, 0.3609, 0.6626], ["O", 0.42, 0.3562, 0.473], ["O", 0.5322, 0.358, 0.5636], ["Ga", 0.5983, 0.181, 0.8071], ["Y", 0.5609, 0.5404, 0.5669], ["Y", 0.9879, 0.512, 0.8231], ["Y", 0.4464, 0.7501, 0.5234], ["Ga", 0.5039, 0.032, 0.553], ["Y", 0.6606, 0.475, 0.7516], ["Ga", 0.957, 0.7726, 0.4887], ["O", 0.6541, 0.6167, 0.9809], ["O", 0.7632, 0.2455, 0.5077], ["O", 0.8697, 0.8989, 0.9815], ["O", 0.2117, 0.7869, 0.8973], ["O", 0.2747, 0.6119, 0.9501], ["Y", 0.6229, 0.1298, 0.9155], ["Y", 0.4991, 0.6447, 0.8201], ["Ga", 0.5808, 0.9328, 0.7297], ["O", 0.617, 0.4674, 0.6322], ["Y", 0.6248, 0.4233, 0.8618], ["O", 0.4277, 0.6525, 0.6002], ["Y", 0.3537, 0.8934, 0.6876], ["O", 0.7691, 0.0019, 0.9141], ["Y", 0.2406, 0.6007, 0.7727], ["O", 0.7998, 0.3184, 0.7378], ["O", 0.7143, 0.4759, 0.9148], ["O", 0.4105, 0.8565, 0.4732], ["Ga", 0.2155, 0.7497, 0.951], ["O", 0.2901, 0.7378, 0.6675], ["O", 0.0679, 0.7313, 0.9583], ["O", 0.1656, 0.6261, 0.6117], ["O", 0.2737, 0.3828, 0.9388], ["O", 0.0129, 0.6166, 0.6723], ["O", 0.3037, 0.9747, 0.8496], ["O", 0.6274, 0.0753, 0.5792], ["O", 0.4396, 0.461, 0.8842], ["O", 0.483, 0.8205, 0.8458], ["O", 0.0192, 0.092, 0.496], ["O", 0.09, 0.1275, 0.8699], ["O", 0.3194, 0.8515, 0.9665], ["Ga", 0.1413, 0.3311, 0.7566], ["O", 0.3046, 0.2665, 0.8732], ["O", 0.9042, 0.873, 0.4529], ["O", 0.8417, 0.7377, 0.9197], ["Ga", 0.0176, 0.5494, 0.6218], ["O", 0.0475, 0.6531, 0.4897], ["O", 0.5113, 0.0902, 0.5023], ["Ga", 0.4167, 0.3297, 0.9105], ["O", 0.6745, 0.3088, 0.8146], ["O", 0.038, 0.8533, 0.5243], ["Y", 0.0131, 0.713, 0.8928], ["O", 0.7655, 0.5437, 0.7029], ["O", 0.9172, 0.8167, 0.7738], ["O", 0.9634, 0.6351, 0.5811], ["O", 0.7283, 0.8763, 0.8167], ["Ga", 0.512, 0.6819, 0.7316], ["O", 0.8334, 0.5245, 0.7807], ["O", 0.192, 0.1827, 0.7562], ["O", 0.3869, 0.1177, 0.5705], ["O", 0.4458, 0.8943, 0.5631], ["O", 0.0305, 0.3166, 0.7943], ["Y", 0.7909, 0.6862, 0.5651], ["O", 0.5133, 0.0541, 0.7067]]}, "structure_after_r2scan": {"lattice_angstrom": [[12.219, 0.0, 0.0], [0.0, 12.219, 0.0], [0.0, 0.0, 34.016]], "sites_fractional": [["In", 0.9885, 0.0038, 0.441], ["In", 0.2672, 0.2801, 0.4464], ["In", 0.9846, 0.491, 0.4656], ["In", 0.2563, 0.7616, 0.4564], ["In", 0.4724, 0.9906, 0.4516], ["In", 0.7645, 0.2817, 0.4488], ["In", 0.4807, 0.4906, 0.4542], ["In", 0.7594, 0.7599, 0.4429], ["As", 0.1168, 0.3892, 0.4089], ["As", 0.3692, 0.1266, 0.4044], ["As", 0.1331, 0.8764, 0.4064], ["As", 0.3661, 0.6245, 0.4077], ["As", 0.6178, 0.3828, 0.4057], ["As", 0.8685, 0.1397, 0.402], ["As", 0.6178, 0.8833, 0.4066], ["As", 0.879, 0.6144, 0.4051], ["In", 0.0065, 0.2571, 0.3599], ["In", 0.2514, 0.9999, 0.359], ["In", 0.9983, 0.7473, 0.362], ["In", 0.2476, 0.5005, 0.3604], ["In", 0.5013, 0.2505, 0.3607], ["In", 0.7492, 0.0009, 0.3596], ["In", 0.4965, 0.7467, 0.3618], ["In", 0.7494, 0.5003, 0.3602], ["As", 0.125, 0.125, 0.3143], ["As", 0.375, 0.375, 0.3143], ["As", 0.125, 0.625, 0.3143], ["As", 0.375, 0.875, 0.3143], ["As", 0.625, 0.125, 0.3143], ["As", 0.875, 0.375, 0.3143], ["As", 0.625, 0.625, 0.3143], ["As", 0.875, 0.875, 0.3143], ["In", 0.0, 0.0, 0.2694], ["In", 0.25, 0.25, 0.2694], ["In", 0.0, 0.5, 0.2694], ["In", 0.25, 0.75, 0.2694], ["In", 0.5, 0.0, 0.2694], ["In", 0.75, 0.25, 0.2694], ["In", 0.5, 0.5, 0.2694], ["In", 0.75, 0.75, 0.2694], ["As", 0.125, 0.375, 0.2245], ["As", 0.375, 0.125, 0.2245], ["As", 0.125, 0.875, 0.2245], ["As", 0.375, 0.625, 0.2245], ["As", 0.625, 0.375, 0.2245], ["As", 0.875, 0.125, 0.2245], ["As", 0.625, 0.875, 0.2245], ["As", 0.875, 0.625, 0.2245], ["In", 0.0, 0.25, 0.1796], ["In", 0.25, 0.0, 0.1796], ["In", 0.0, 0.75, 0.1796], ["In", 0.25, 0.5, 0.1796], ["In", 0.5, 0.25, 0.1796], ["In", 0.75, 0.0, 0.1796], ["In", 0.5, 0.75, 0.1796], ["In", 0.75, 0.5, 0.1796], ["As", 0.125, 0.125, 0.1347], ["As", 0.375, 0.375, 0.1347], ["As", 0.125, 0.625, 0.1347], ["As", 0.375, 0.875, 0.1347], ["As", 0.625, 0.125, 0.1347], ["As", 0.875, 0.375, 0.1347], ["As", 0.625, 0.625, 0.1347], ["As", 0.875, 0.875, 0.1347], ["In", 0.0015, 0.0019, 0.0892], ["In", 0.2487, 0.2491, 0.0875], ["In", 0.0066, 0.4957, 0.0893], ["In", 0.256, 0.7449, 0.0878], ["In", 0.5014, 0.9946, 0.0884], ["In", 0.7535, 0.2463, 0.0902], ["In", 0.4982, 0.501, 0.09], ["In", 0.7465, 0.7533, 0.0898], ["As", 0.1261, 0.3733, 0.0372], ["As", 0.3704, 0.1152, 0.0419], ["As", 0.1316, 0.8796, 0.0443], ["As", 0.3792, 0.6141, 0.0389], ["As", 0.6218, 0.3687, 0.0479], ["As", 0.8757, 0.125, 0.0425], ["As", 0.6251, 0.8731, 0.0412], ["As", 0.8735, 0.6207, 0.0492], ["In", 0.9648, 0.2738, 0.9967], ["In", 0.248, 0.9976, 0.9929], ["In", 0.9794, 0.7646, 0.0092], ["In", 0.2642, 0.4799, 0.9891], ["In", 0.5212, 0.225, 0.0042], ["In", 0.7495, 0.0038, 0.9958], ["In", 0.5341, 0.7169, 0.9969], ["In", 0.7488, 0.493, 0.006], ["O", 0.7248, 0.5123, 0.5563], ["Y", 0.3016, 0.8651, 0.7946], ["O", 0.9557, 0.0695, 0.7432], ["Y", 0.3712, 0.3717, 0.818], ["O", 0.6614, 0.8943, 0.6396], ["Y", 0.7715, 0.6904, 0.8037], ["O", 0.0569, 0.5314, 0.7648], ["O", 0.2497, 0.3935, 0.7702], ["O", 0.9783, 0.1741, 0.6458], ["O", 0.6096, 0.6539, 0.7693], ["O", 0.5091, 0.794, 0.6999], ["O", 0.3084, 0.5521, 0.8264], ["O", 0.3252, 0.2636, 0.691], ["O", 0.0107, 0.3802, 0.5117], ["Y", 0.0944, 0.7533, 0.6581], ["O", 0.2418, 0.2327, 0.5044], ["Y", 0.5847, 0.0631, 0.6474], ["Ga", 0.9467, 0.2999, 0.6157], ["O", 0.4633, 0.0257, 0.9098], ["O", 0.8627, 0.3972, 0.9773], ["Y", 0.8322, 0.2615, 0.8052], ["Ga", 0.3004, 0.6081, 0.6316], ["O", 0.5082, 0.5288, 0.7126], ["O", 0.1211, 0.0588, 0.5695], ["Y", 0.2746, 0.9711, 0.5961], ["O", 0.8732, 0.4321, 0.6306], ["Y", 0.3959, 0.1097, 0.8576], ["Y", 0.4685, 0.3812, 0.6766], ["Y", 0.079, 0.2242, 0.5282], ["O", 0.716, 0.8918, 0.7269], ["Y", 0.1554, 0.9492, 0.8957], ["O", 0.5321, 0.2355, 0.6417], ["O", 0.5993, 0.7164, 0.5624], ["O", 0.5717, 0.0546, 0.8417], ["O", 0.8248, 0.4272, 0.4716], ["O", 0.6397, 0.61, 0.8518], ["Y", 0.8433, 0.3608, 0.9129], ["Y", 0.5286, 0.7957, 0.6142], ["Y", 0.773, 0.1217, 0.5568], ["O", 0.7358, 0.1375, 0.6836], ["Ga", 0.5727, 0.9083, 0.8225], ["O", 0.8868, 0.0932, 0.8256], ["O", 0.0499, 0.3382, 0.7108], ["Y", 0.2494, 0.5477, 0.8878], ["Y", 0.6734, 0.6433, 0.9152], ["O", 0.5133, 0.2556, 0.8725], ["Ga", 0.675, 0.2082, 0.7254], ["O", 0.2608, 0.715, 0.5154], ["O", 0.6364, 0.1224, 0.979], ["O", 0.8627, 0.3828, 0.8504], ["O", 0.5628, 0.3047, 0.727], ["O", 0.076, 0.3853, 0.6171], ["O", 0.1303, 0.8428, 0.599], ["O", 0.4226, 0.9403, 0.6361], ["O", 0.4933, 0.573, 0.5064], ["O", 0.8058, 0.7274, 0.5025], ["O", 0.0768, 0.5295, 0.8777], ["Ga", 0.8571, 0.8691, 0.9318], ["O", 0.1075, 0.8177, 0.7209], ["O", 0.7416, 0.6618, 0.6323], ["O", 0.5165, 0.4605, 0.8035], ["Y", 0.8146, 0.9657, 0.7753], ["O", 0.5304, 0.7546, 0.9367], ["Y", 0.8294, 0.3762, 0.5355], ["O", 0.6849, 0.1136, 0.7695], ["O", 0.1676, 0.7349, 0.7978], ["Y", 0.4136, 0.2366, 0.5248], ["O", 0.9789, 0.9063, 0.9001], ["Y", 0.1218, 0.9976, 0.7227], ["Y", 0.1558, 0.2298, 0.915], ["Y", 0.3702, 0.1456, 0.7358], ["O", 0.9082, 0.6519, 0.8413], ["O", 0.3782, 0.6984, 0.7644], ["Y", 0.9287, 0.493, 0.7207], ["Ga", 0.0544, 0.8052, 0.7728], ["O", 0.492, 0.9149, 0.777], ["O", 0.9321, 0.2402, 0.5669], ["O", 0.736, 0.2721, 0.5869], ["Ga", 0.019, 0.9834, 0.5375], ["O", 0.3125, 0.473, 0.6563], ["Y", 0.7794, 0.8089, 0.6713], ["Y", 0.4199, 0.8605, 0.9054], ["O", 0.1846, 0.9809, 0.6605], ["O", 0.7664, 0.2099, 0.8956], ["O", 0.8995, 0.9945, 0.5709], ["Y", 0.1147, 0.7017, 0.5546], ["Y", 0.0616, 0.1098, 0.8062], ["Ga", 0.6015, 0.3095, 0.6028], ["O", 0.4325, 0.1916, 0.796], ["Y", 0.0148, 0.9988, 0.6219], ["O", 0.1921, 0.0776, 0.9429], ["O", 0.4848, 0.2638, 0.9474], ["O", 0.1127, 0.9453, 0.7895], ["O", 0.2958, 0.973, 0.7405], ["Ga", 0.7408, 0.5123, 0.6457], ["O", 0.9422, 0.8681, 0.6572], ["Y", 0.8993, 0.0902, 0.8914], ["Y", 0.9032, 0.1944, 0.7028], ["O", 0.9825, 0.236, 0.9343], ["Y", 0.1889, 0.3528, 0.6665], ["O", 0.409, 0.346, 0.471], ["O", 0.5062, 0.3503, 0.5623], ["Ga", 0.585, 0.172, 0.8061], ["Y", 0.5479, 0.5299, 0.5667], ["Y", 0.9723, 0.498, 0.8214], ["Y", 0.4378, 0.7402, 0.5229], ["Ga", 0.4899, 0.0214, 0.5536], ["Y", 0.651, 0.4645, 0.7512], ["Ga", 0.9498, 0.7625, 0.4888], ["O", 0.6548, 0.6091, 0.9795], ["O", 0.7611, 0.2234, 0.5054], ["O", 0.8754, 0.8812, 0.9854], ["O", 0.1866, 0.7477, 0.8916], ["O", 0.2749, 0.6101, 0.9495], ["Y", 0.6082, 0.1371, 0.9153], ["Y", 0.4859, 0.6343, 0.8184], ["Ga", 0.5686, 0.9166, 0.73], ["O", 0.6061, 0.4503, 0.6295], ["Y", 0.6129, 0.4162, 0.8594], ["O", 0.4175, 0.6416, 0.599], ["Y", 0.3446, 0.8789, 0.6874], ["O", 0.7727, 0.9956, 0.9285], ["Y", 0.2275, 0.5849, 0.7705], ["O", 0.8017, 0.3011, 0.7403], ["O", 0.702, 0.4652, 0.9131], ["O", 0.4056, 0.8457, 0.4713], ["Ga", 0.1988, 0.7375, 0.9469], ["O", 0.2793, 0.7253, 0.6663], ["O", 0.0546, 0.7158, 0.9577], ["O", 0.1582, 0.6104, 0.6106], ["O", 0.2649, 0.3801, 0.9371], ["O", 0.0065, 0.5921, 0.6717], ["O", 0.2934, 0.9594, 0.8535], ["O", 0.6149, 0.0579, 0.5799], ["O", 0.4265, 0.4585, 0.8816], ["O", 0.4733, 0.8083, 0.8464], ["O", 0.0118, 0.0797, 0.4954], ["O", 0.0848, 0.1082, 0.8715], ["O", 0.2737, 0.8699, 0.95], ["Ga", 0.1273, 0.3122, 0.7584], ["O", 0.2936, 0.2598, 0.8712], ["O", 0.9009, 0.8603, 0.4508], ["O", 0.8298, 0.7288, 0.9175], ["Ga", 0.0109, 0.5314, 0.6202], ["O", 0.0374, 0.6409, 0.4902], ["O", 0.5006, 0.0795, 0.5027], ["Ga", 0.4024, 0.3303, 0.9095], ["O", 0.6617, 0.3, 0.8125], ["O", 0.0377, 0.8436, 0.5216], ["Y", 0.0006, 0.6969, 0.8909], ["O", 0.7569, 0.5113, 0.6992], ["O", 0.9056, 0.8065, 0.7745], ["O", 0.9563, 0.6203, 0.5799], ["O", 0.7133, 0.8653, 0.8168], ["Ga", 0.4989, 0.6686, 0.7305], ["O", 0.8221, 0.5225, 0.7774], ["O", 0.1805, 0.1649, 0.7563], ["O", 0.3705, 0.1061, 0.5692], ["O", 0.432, 0.883, 0.5626], ["O", 0.0182, 0.2934, 0.7961], ["Y", 0.781, 0.6726, 0.5649], ["O", 0.5028, 0.0386, 0.7067]]}, "definitions": "The barrier for holes is the channel's valence edge less the insulator's, and that for electrons is the insulator's conduction edge less the channel's. By our own rule, the glass's valence edge passes over one filled level for every 20 anions, which in oxides usually puts it 0.2 to 0.7 eV under the highest, and with nitrogen can put it further. Its conduction edge passes over up to as many empty levels that are spread over fewer than ten atoms.", "run_times": ["r²SCAN and HSE06 on the channel's crystal in our DFT code (8 atoms): 52 s on 16 vCPUs (AMD EPYC).", "melt, quench and vibrations of the glass with PET-MAD, 6 runs (100 atoms): 1,458 to 2,044 s each on 4 vCPUs (AMD EPYC).", "r²SCAN relaxation of the glass in our DFT code, 6 runs (100 atoms): 153 to 437 s each on 16 vCPUs (AMD EPYC, Intel Xeon).", "levels of the glass in our DFT code, once with HSE06 and twice with dielectric-dependent PBE0, 6 runs (100 atoms): 248 to 917 s each on 16 vCPUs (AMD EPYC, Intel Xeon).", "melt and quench of the insulator on the channel with PET-MAD, 10 runs (250 atoms): 782 to 4,488 s each on 16 vCPUs (AMD EPYC, Intel Xeon).", "r²SCAN relaxation of the stack in our DFT code, 10 runs (250 atoms): 292 to 782 s each on 16 vCPUs (AMD EPYC, Intel Xeon)."]}